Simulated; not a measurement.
{"formula": "Na2YGaI6", "space_group": "R3", "property": "Bader charges", "method": {"name": "r²SCAN+rVV10, with Bader's analysis of the density", "program": "our DFT code", "known_error": "In our tests on over 100 crystals, our DFT code's and VASP's mean charges of an element differed by 0.01 e in the median, and by about 0.3 e at most, in perchlorates, where our DFT code's match a calculation with all the electrons."}, "notes": ["A Bader charge is not an oxidation state: in a salt it's usually smaller, and in an alloy it also counts how the atoms share the space.", "Our own script averages the atoms' charges, and gives any maximum of the density on a bond between two like atoms of a non-metal or metalloid to those atoms.", "The values leave out spin–orbit coupling.", "The remaining notes are on the crystal's structure and ground state.", "The gap of a halide in r²SCAN+rVV10 is typically 25 to 35% too narrow, by our tests."], "values": {"mean_charges_e": {"Na": 0.87, "Y": 1.98, "Ga": 0.58, "I": -0.72}, "mean_basin_volumes_Å3": {"Na": 10.1, "Y": 16.0, "Ga": 24.6, "I": 53.0}}, "structure": {"cell": {"a": 7.831, "c": 21.648}, "sites": [["Na", "3a", 0, 0, 0], ["Na", "3a", 0, 0, 0.4904], ["Y", "3a", 0, 0, 0.6763], ["Ga", "3a", 0, 0, 0.1842], ["I", "9b", 0.0075, 0.695, 0.5904], ["I", "9b", 0.0059, 0.3519, 0.4199]], "relaxed_in": "r²SCAN+rVV10", "starting_structure": "a calculated one from the Alexandria database"}, "ground_state": {"method": "r²SCAN+rVV10", "program": "our DFT code", "energy_above_hull_meV_per_atom": 54, "magnetic_order": "none"}, "run_times": {"this_property": ["Our DFT code, r²SCAN+rVV10 single point with Bader charges (10 atoms, 100 k-points): 59 s on 4 vCPUs (Intel Xeon)."]}}